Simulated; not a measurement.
{"formula": "HfZr3V8", "space_group": "R3m", "property": "orbital make-up of the electronic states", "method": {"name": "r²SCAN, with Löwdin's projections of the states", "program": "our DFT code", "known_error": "In our tests on 61 crystals, our DFT code and VASP agreed within 0.05 eV on a centre and 1 point on a share nine times in ten, but another choice of orbitals often changes a share by 10 to 60% of itself, and typically moves a centre by 0.1 eV, or by 0.3 for an early metal's d and 0.7 for a metal's p."}, "notes": ["Our DFT code projects the states on free atoms' orbitals, made orthogonal by Löwdin's method, and our own script averages over energy, so counts and shares are approximate.", "A shell's centre is the mean energy of the middle 80% of its filled states, over all its element's atoms, and its marks are the means around their 10% and 90% points. Its count includes its share of the bonds, so a formally empty shell has one too.", "Energies are from the Fermi level, and states are counted down to −17 eV. A shell may have gaps between its marks, so its centre is a mean and needn't be a level. Weight in a distant band can pull a mark far out, and the centre too.", "Densities of states are of both spins, and are converged to about 5%, except beside narrow peaks and in dips. Those at the Fermi level are averaged over about 0.1 eV, so beside a steep edge they take in its tail.", "The rest of the states lies in shells that aren't named, such as most elements' outer s, or in no orbital, as between the atoms. Most metals' empty p shells aren't projected on, so their neighbours' counts and shares take in part of that weight.", "These states are calculated without spin–orbit coupling, which would split Hf 5d.", "The remaining notes are on the crystal's structure and ground state.", "r²SCAN can give a metal moments that are too large, or that the real one lacks, and can choose the wrong order.", "r²SCAN's large moments on V made several metals' volumes over 5% too large in our tests."], "caution": "The crystal's structure or ground state is in some doubt; see the notes after the results.", "structure": {"cell": {"a": 5.196, "c": 26.161}, "sites": [["Hf", "3a", 0, 0, 0], ["Zr", "3a", 0, 0, 0.1249], ["Zr", "3a", 0, 0, 0.5001], ["Zr", "3a", 0, 0, 0.6255], ["V", "3a", 0, 0, 0.3129], ["V", "3a", 0, 0, 0.8125], ["V", "9b", 0.1663, 0.8337, 0.8966], ["V", "9b", 0.167, 0.833, 0.3953]], "relaxed_in": "r²SCAN", "starting_structure": "a calculated one from the Alexandria database"}, "values": {"filled_shells": {"Hf 5d": {"electrons_per_atom": 3.1, "centre_eV": -1.28, "lower_mark_eV": -2.9, "upper_mark_eV": -0.2}, "Zr 4d": {"electrons_per_atom": 3.2, "centre_eV": -1.23, "lower_mark_eV": -2.9, "upper_mark_eV": -0.2}, "V 3d": {"electrons_per_atom": 3.9, "centre_eV": -1.14, "lower_mark_eV": -2.6, "upper_mark_eV": -0.3}}, "states_at_the_fermi_level_per_eV_per_atom": 1.46, "mean_states_per_eV_per_atom_in_ranges_from_the_fermi_level": {"−1.5 to 0 eV": 1.84, "−0.3 to 0 eV": 1.69, "0 to 0.3 eV": 1.32, "0 to 1.5 eV": 0.82}, "shares_at_the_fermi_level_percent": {"V 3d": 53, "Zr 4d": 23, "Hf 5d": 8, "the rest": 16}, "states_at_the_fermi_level_per_eV_per_atom_of_its_element": {"Hf 5d": 1.43, "Zr 4d": 1.34, "V 3d": 1.16}}, "ground_state": {"method": "r²SCAN", "program": "our DFT code", "energy_above_hull_meV_per_atom": 64, "magnetic_order": "ferrimagnetic", "kind_of_order_is_decided_in_this_method": false}, "notes_on_the_results": {"notes": ["Within 1.5 eV of the Fermi level the density of states, per eV and atom and averaged over about 0.1 eV, is highest (2.49) at −0.40 eV. It stays above half of that from −1.33 to +0.18 eV. Within 1.5 eV of the Fermi level it is lowest (0.37) at +0.70 eV.", "The remaining notes are on the crystal's structure and ground state.", "The magnetic order is undecided, since the lowest states are too close to rank with confidence.", "In its magnetic order, a distortion strains the crystal by up to 2.0% and shifts atoms by up to 0.02 Å, which is averaged out in the structure that is given."]}, "run_times": {"this_property": ["Our DFT code, r²SCAN single point with density of states (12 atoms, 8×8×8 k-mesh, 15×15×15 k-mesh for the density of states, spin-polarised): 8.8 min on 16 vCPUs (AMD EPYC)."]}}